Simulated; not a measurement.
{"formula": "RbLiHfS3", "space_group": "Cmcm", "property": "point defect", "of": {"defect": "Li on Rb's site"}, "method": {"name": "HSE06 supercell at one k-point, with the atoms held where r²SCAN left them after a search in PBEsol, and corrected for its size", "program": "VASP 6.6.1, with our DFT code for the band gap and the permittivities, and pydefect 0.10.1 for the correction", "known_error": "This sort of defect wasn't checked systematically, but donors' levels deeper than 0.1 eV were 0.3 eV from measured ones on average, and anion vacancies' 0.5 eV; it binds localised holes less deeply than our study in r²SCAN, by up to 2 eV in the widest gaps."}, "notes": ["Charges from +2 to −2 were calculated, in a supercell of 60 atoms whose images lie 10.0 Å apart. There, at one mean-value k-point, away from Γ, VASP relaxed 18 defect structures with PBEsol, and then, with r²SCAN, the best at each charge that the defect held. A relaxation stops, often at its first step in the second functional, once it is predicted to gain under 4 meV more in the first or 8 meV in the second, and that gain is counted. One that runs out of steps may have up to 50 meV left. The size correction (after Kumagai and Oba) uses a static permittivity of 7 to 42 by axis.", "An electron that might trap itself beside it wasn't sought. This Li has no valence electron left to give once the defect's charge is 0, so at +2 the further holes are on the host's atoms. Only the nearest neighbours are listed, so longer bonds may be left out.", "The remaining notes are on the crystal's structure and ground state.", "The gap in r²SCAN is typically 20 to 30% too narrow, by our tests."], "caution": "Some of these results are doubtful; see the notes after them.", "structure": {"cell": {"a": 3.789, "b": 14.504, "c": 9.967}, "sites": [["Rb", "4c", 0, 0.2624, 0.25], ["Li", "4c", 0, 0.5432, 0.25], ["Hf", "4a", 0, 0, 0], ["S", "4c", 0, 0.9517, 0.25], ["S", "8f", 0, 0.3837, 0.5433]], "relaxed_in": "r²SCAN", "starting_structure": "a calculated one, made by putting other elements into a structure from the Materials Project or the Crystallography Open Database and relaxing it with the learned potential PET-OMat"}, "values": {"host_band_gap_eV": 2.51, "stable_charges": [2, 0], "transition_levels": [{"charges": "+2/0", "above_valence_band_eV": 0.07, "below_conduction_band_eV": 2.44}]}, "ground_state": {"method": "r²SCAN", "program": "our DFT code", "energy_above_hull_meV_per_atom": 6, "magnetic_order": "none"}, "notes_on_the_results": {"notes": ["VASP then ran HSE06 on three of the defect's structures and on the perfect cell, with the atoms held. Those are the states that were stable in r²SCAN or might become so, and the hybrid hasn't tested any other charge. The valence-band top is the perfect cell's highest level, moved by r²SCAN's step from its k-point to the true top, and the gap of 2.5 eV is HSE06's by our DFT code. These values leave out spin–orbit coupling, which narrows the ground state's gap by 0.02 eV.", "As the Fermi level rises through the gap, the defect's charge goes from +2 to 0. (+2/0) lies 0.07 eV above the valence-band top and 2.44 eV below the conduction-band bottom. It takes more than one electron at once (negative U), and there the charge +1 lies 0.14 eV higher. No negative state was found to be stable in the gap.", "Counting from the valence-band top, the study from r²SCAN's energies, in the same gap, has (+1/0) at 0.20 eV. That study's energy at a charge of +1 isn't plain r²SCAN's, whose self-interaction tends to spread a carrier. The trapped hole's energy is taken from its orbital, as calculated in the same structure without that carrier.", "At a charge of 0, it has 4 S at 2.38 to 3.47 Å, 1 Li at 2.86 Å and 2 Rb at 3.94 Å, where Rb had 8 S at 3.33 to 3.51 Å, 2 Li at 3.70 Å and 2 Rb at 3.79 Å (of which 2 Li are now 4.93 Å away and 4 S are now 4.29 to 4.82 Å away), and lies 1.5 Å off the site. At a charge of +2, it has 3 S at 2.45 to 2.52 Å and 2 Li at 3.72 Å, where Rb had 8 S at 3.33 to 3.51 Å, 2 Li at 3.70 Å and 2 Rb at 3.79 Å (of which 2 Rb are now 4.10 Å away and 5 S are now 3.78 to 5.38 Å away), and lies 1.9 Å off the site, and 2 S atoms have moved 0.8 Å towards the defect's site, and two S have formed a bond of 2.15 Å.", "That near the valence-band top, and at so high a charge, (+2/0) may not lie in the gap at all, given the error of the correction for the cell's size.", "HSE06 often makes so wide a gap too narrow, by a few tenths of an eV or, in the widest, by over 2 eV, so levels may lie further from one edge or both than is given, and one just inside the true gap may be missed.", "Another form of this crystal is 2 meV per atom lower, so this one may be unstable to a distortion that this supercell can't hold."]}, "run_times": {"this_property": ["Our DFT code, r²SCAN single point (12 atoms, 48 k-points): 9 s on 4 vCPUs (AMD EPYC).", "Our DFT code, HSE06 single point with band energies (12 atoms, 48 k-points, bands at 3 k-points): 77 s on 16 vCPUs (AMD EPYC).", "Our DFT code, r²SCAN single point with band energies (12 atoms, 80 k-points, bands at 4 k-points): 11 s on 4 vCPUs (AMD EPYC).", "Our DFT code, r²SCAN DFPT Γ-point phonons, permittivity and Born charges with their ground state (12 atoms, 81 k-points, 375-point k-mesh for the density and further k-points of its own for the field's response): 87 s on 16 vCPUs (AMD EPYC).", "pydefect, finite-size charge corrections, 30 runs: 2 to 5 s each on 4 vCPUs (Intel Xeon), summing to 86 s.", "Its runs, timed or not, include those on the perfect crystal, and the semilocal search for the defect's structures."]}}